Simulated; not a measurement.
{"formula": "Hf2Ti3C4", "space_group": "C2/m", "property": "optical response and colour of a metal", "method": {"name": "r²SCAN", "program": "dft", "known_error": "In our tests on 21 metals, its reflectance near 633 nm missed the measured one by 4 percentage points in the median, but by 19 to 28 in copper, TiN and AuAl₂, and in an earlier test by 38 in VN."}, "notes": ["The spectrum is that of independent particles, without local fields or spin–orbit coupling. The free electrons' damping isn't calculated, but taken as 0.1 eV. The transitions between bands are smeared by 0.1 eV, and their lifetimes, which would smooth peaks and dips, are left out.", "A reflectance is a flat surface's at normal incidence, and the colour is that of its mirror reflection in daylight. They and ε are means over polarisations. The film is free-standing and has that mean ε, and the sunlight is AM1.5G. The sphere is far smaller than the wavelength, and a value for a range is a mean over photon energy.", "The lowest plasmon is taken as the first energy at which ε₁ rises through zero with an ε₂ under 2, or under 5 if that zero is sharp. The strongest peak of energy loss can lie far higher. Over 8 eV ε₁ often grazes zero, so the plasmon can be many eV wide, and another zero could have counted. Its energy hasn't been tested against measurement."], "values": {"unscreened_plasma_energy_of_free_electrons_eV": 3.53, "least_unscreened_plasma_energy_over_polarisations_eV": 2.55, "polarisation_of_plasmon_and_onset": "in the direction in which the crystal conducts best", "lowest_plasmon_eV": 21.18, "interband_onset_eV": null, "reflectance_percent": {"450 nm": 44, "550 nm": 43, "633 nm": 46, "650 nm": 47}, "permittivity_at_633_nm": {"ε1": 4.8, "ε2": 16}, "interband_ε2": {"0.5 eV": 16, "0.75 eV": 15, "1 eV": 20, "1.25 eV": 22, "1.5 eV": 19, "2 eV": 15, "3 eV": 15, "5 eV": 9.7}, "colour_CIELAB": {"L*": 72, "a*": 2, "b*": -1, "C*": 2}, "sunlight_absorbed_by_an_opaque_piece_percent": 52, "daylight_through_a_10_nm_film_percent": 30, "width_of_hyperbolic_range_eV": 0.0, "absorption_of_a_small_sphere_in_water_um2_per_um3": {"400 to 700 nm": 13, "700 to 1350 nm": 5.4}, "mean_interband_ε2_from_800_to_2500_nm": 19}, "structure": {"cell": {"a": 10.311, "b": 3.152, "c": 7.702, "beta": 118.15}, "sites": [["Hf", "4i", 0.3988, 0, 0.6108], ["Ti", "2a", 0, 0, 0], ["Ti", "4i", 0.2109, 0, 0.8214], ["C", "4i", 0.2008, 0, 0.2955], ["C", "4i", 0.3953, 0, 0.096]], "relaxed_in": "r²SCAN", "starting_structure": "a calculated one from the Alexandria database"}, "ground_state": {"method": "r²SCAN", "program": "dft", "energy_above_hull_meV_per_atom": 51, "magnetic_order": "none"}, "notes_on_the_results": {"notes": ["The free electrons' plasma energy is 3.53 eV (4.1 at 10° from a, 3.7 along b and 2.6 nearly perpendicular to the ab plane). The plasmon is given for light polarised in the direction in which the crystal conducts best. That polarisation's ε₁ first rises through zero at 0.75 eV, but with an ε₂ of 19 that is too damped to count as a plasmon. The lowest zero that is sharp, or has little loss, is the plasmon at 21.18 eV.", "Up to 8 eV, the mean ε₂ of the transitions between bands has a local peak of 22 at 1.2 eV. For light polarised in the direction in which the crystal conducts best, the ε₂ of the transitions between bands is already over 1 at 0.3 eV, the lowest energy that is looked at, so no onset is given. A clear window, in which it stays under 1 just above the plasmon, is looked for only where the plasmon lies under 5 eV.", "At 633 nm, depending on the polarisation, the reflectance runs from 45 to 48%, a contrast of 3 points.", "The absorption of a small sphere of it in water has no strong, clear peak between 0.5 and 5 eV, but rises to 42 μm² per μm³ by 5 eV. The sphere's plasmon needs ε₁ near −3.5 and a small ε₂.", "From 5.65 eV to 6.50 eV, ε₁ is negative for one polarisation and positive for another, and that is the widest of several such stretches. But to count as hyperbolic it has to be larger in size than ε₂ in both, and no such range is 0.05 eV wide. Within that stretch it comes nearest at 6.15 eV, where ε is −1.1 + 9.1i along b and 1.1 + 9.2i at 51° from a."]}, "run_times": {"this_property": ["r²SCAN single point with independent-particle optics (9 atoms, 525 k-points, 61 empty bands): 15 min on 4 vCPUs (AMD EPYC)."]}}